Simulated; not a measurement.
{"film": "amorphous Ga₂O₃", "defect": "an oxygen vacancy", "method": "Plane-wave PAW DFT in VASP 6.6.1, with the potentials In_d, Ga_d_GW, Zn, O and H, at 450 eV, in a periodic amorphous cell of about 72 metal atoms, made self-consistent at the one k-point (¼, ¼, ¼). Each run begins with a rough one in PBEsol, which in a charged cell gives a BRMIX warning, as it starts from neutral atoms. Every run is a single point at a structure that r²SCAN relaxed in our DFT code, in a cell that a learned potential had quenched. A defect's structure is a minimum from a search about one site. It needn't be the lowest there, nor its charge the stable one. The cell has one defect for about 100 O, and a uniform background cancels any charge. Its O are matched to the perfect film's by the least movement, which also names any vacant site, and a distance from the defect is from the nearest of that site and its H. r²SCAN and LAK are meta-GGAs, and HSE06 is a screened hybrid. A shift is a core electron's binding energy, as XPS sees it, less its element's mean in the perfect cell. An initial-state shift has no hole, and is that of the depth of r²SCAN's 1s level, for the metals too. A shift with the hole comes from the cost in total energy of taking an electron from one atom's O 1s, In 3d, Ga 2p or Zn 2p shell and out of the cell, while the valence electrons relax, without spin, and the atoms and the other core electrons are held. That cost less the 1s level's depth is set against its mean over eight O, or two atoms of that metal, drawn at random from the perfect cell, and the difference is added to the initial-state shift. A defect's cell is aligned with the perfect one on the levels of the half of the atoms that lie furthest from the defect. The atoms described are any hydroxyl's O, the nearest metal to any H on metal and, where electrons are trapped, the nearby metal or pair of metals whose spheres gain most s electrons in r²SCAN. Beside an H, those must also match the metals that hold the electrons in our DFT code. If that leaves no O or no metal, the most changed one is added, which is that within 4 Å whose 1s level the defect moves most, up or down. In, Ga and Zn count as bonded to O within 2.65, 2.35 and 2.5 Å, and to H within 2.45, 2.2 and 2.25, and H to O within 1.3.", "film's_making": "The film is modelled by 8 cubic, periodic and stoichiometric cells of 180 atoms, with no surface and no hydrogen of their own. A learned potential cooled each from a melt, at 10 K/ps from 1,900 to 700 K, at no pressure. r²SCAN relaxed the cells to zero pressure, though a cube keeps a shear stress of about 1 GPa, and aged them: it put a vacancy (neutral, and +2) or a proton at each O, or a hydride beside each metal atom, relaxed, undid that and relaxed again, and kept any form that was over 0.04 eV lower with no O–O or metal–metal bond. A wider search can still find lower ones. A sputtered or ALD film isn't made so, and its structure may differ.", "known_errors": "An initial-state shift can have the wrong sign beside a defect: in our first 450 or so defects, r²SCAN's hole added 0.4 to 1.0 eV at a hydroxyl, and took 0.3 to 1.0 eV from a metal with trapped electrons, 0.2 ± 0.1 from a hydride's metal and 0.1 ± 0.2 from an O beside a vacancy. Beside a charged defect that was alone, with no free carriers, the shifts would be roughly 0.2 eV higher for each positive charge and lower for each negative one, which can be 100% of them, and that isn't added. The few drawn atoms leave the zero of the shifts with a hole unsure by about 0.04 eV, or 8% of a shift of 0.5 eV. In five defects' cells, a cutoff of 600 eV or four k-points moved r²SCAN's shifts by at most 0.01 eV, or 2% of their mean size. Between gases, such shifts were within about 5% of those of PySCF with all electrons, though each metal had only two or three gases. No larger cell was tried, and no second code has repeated a film.", "lab_check": "Against hydroxyls' measured O 1s shifts in eight crystalline hydroxides and oxyhydroxides, r²SCAN's were 14% (0.16 eV) off on average, mostly too small, which passes our bar of 25%. LAK's and HSE06's were 12% off. In amorphous InGaZnO₄, ZnGa₂O₄ and ZnAl₂O₄, seven separations of O 1s from a metal's line, less the same in that metal's own oxide, were 92% (0.23 eV) off in r²SCAN, which misses that bar, though the sources themselves scatter by 0.1 to 0.3 eV. The shifts of metal–metal bonds in GaSe and InSe had the right sign and were 33% too small, but are too few for a test. No shift at a vacancy or a hydride was checked.", "series": "XPS shifts: oxygen vacancies in amorphous Ga₂O₃", "cell": {"name": "cell 4, site 104", "atoms_with_no_defect": "Ga72 O108", "side_Å": 12.82, "film's_density_g/cm³": 5.26}, "charge": "0", "metals_about_the_vacant_site_in_the_perfect_film": "Ga3", "atoms_within_4_Å_of_the_defect_or_described_below,_by_their_numbers_in_this_cell,_xyz_in_Å": "the vacant site: 0.00 0.00 0.00; Ga 65: 0.11 1.56 0.29; Ga 32: -0.87 -0.53 1.24; Ga 26: 1.08 -1.36 -0.85; O 94: -0.23 -2.17 0.41; O 80: 0.88 -0.31 -2.44; O 158: -0.20 2.19 -1.54; O 83: 1.94 2.11 0.40; O 129: 2.22 -0.81 1.76; O 77: -1.59 -1.56 -2.05; O 147: -2.68 -0.89 1.18; O 138: 2.83 -0.80 -0.85; O 154: 0.73 1.32 2.74; O 116: -0.33 -1.36 2.91; O 86: -0.78 2.92 1.18; Ga 52: 2.93 0.85 1.40; O 117: 0.82 -3.01 -1.59; Ga 50: -1.10 -3.14 -1.23; O 156: -3.14 1.28 -1.05; Ga 18: -3.00 -0.34 -1.99; Ga 54: 1.12 -0.32 3.48; Ga 21: -0.57 -0.86 -3.52; Ga 71: -2.00 2.60 -1.85; Ga 36: 0.01 -3.28 2.03; Ga 51: 2.94 -0.09 -2.57; Ga 40: 0.99 2.32 -3.02; O 144: -2.08 0.53 -3.37", "about_this_form": ["The perfect film here is a lower form of the cell, to which the search for this defect led, though the drawn atoms are the first form's."], "atoms": [{"line": "O 1s of atom 94", "is": "the most changed O within 4 Å", "neighbours_(and_how_many_O_each_metal_has)": "Ga at 1.95 Å (3 O), Ga at 1.97 Å (5 O), Ga at 2.00 Å (4 O), Ga at 2.10 Å (5 O)", "from_the_defect_Å": 2.22, "in_the_perfect_film": "Ga at 1.86 Å (5 O), Ga at 1.88 Å (4 O), Ga at 1.90 Å (5 O)", "moved_from_there_Å": 0.54, "initial-state_shift_in_r²SCAN_eV": 1.0, "of_which_the_change_from_the_perfect_film_eV": 0.97, "shift_with_the_hole_eV": {"r²SCAN": 0.69, "LAK": 0.69, "HSE06": 0.73}}, {"line": "Ga 2p of atom 32", "is": "a metal with a share of the trapped electrons", "neighbours": "O at 1.84, 1.94 and 1.95 Å; nearest metal Ga at 2.49 Å", "from_the_defect_Å": 1.6, "in_the_perfect_film": "O at 1.81, 1.82, 1.86 and 1.88 Å; nearest metal Ga at 2.78 Å", "moved_from_there_Å": 0.47, "s_electrons_gained_in_r²SCAN": 0.09, "initial-state_shift_in_r²SCAN_eV": 0.57, "of_which_the_change_from_the_perfect_film_eV": 0.2, "shift_with_the_hole_eV": {"r²SCAN": 0.15, "LAK": 0.12, "HSE06": 0.14}}, {"line": "Ga 2p of atom 65", "is": "a metal with a share of the trapped electrons", "neighbours": "O at 1.86, 1.92 and 1.96 Å; nearest metal Ga at 2.49 Å", "from_the_defect_Å": 1.59, "in_the_perfect_film": "O at 1.82, 1.84, 1.87, 1.93 and 2.29 Å; nearest metal Ga at 2.94 Å", "moved_from_there_Å": 0.27, "s_electrons_gained_in_r²SCAN": 0.09, "initial-state_shift_in_r²SCAN_eV": 0.41, "of_which_the_change_from_the_perfect_film_eV": 0.14, "shift_with_the_hole_eV": {"r²SCAN": 0.03, "LAK": 0.0, "HSE06": 0.02}}], "other_atoms_within_4_Å": {"columns": "the atom (and its neighbours), its distance from the defect in Å, its initial-state shift in r²SCAN, and the change in that from the perfect film, in eV", "rows": ["Ga 26 (4 O) 1.94 0.81 0.59", "O 80 (Ga3) 2.61 0.17 0.09", "O 158 (Ga3) 2.69 0.62 0.18", "O 83 (Ga3) 2.90 0.68 -0.18", "O 129 (Ga3) 2.94 0.01 0.13", "O 77 (Ga3) 3.03 0.44 -0.01", "O 147 (Ga3) 3.06 0.34 -0.10", "O 138 (Ga3) 3.06 0.29 0.03", "O 154 (Ga2, was Ga3) 3.13 -0.67 -0.34", "O 116 (Ga4) 3.22 0.37 -0.09", "O 86 (Ga3) 3.25 -0.12 -0.21", "Ga 52 (4 O) 3.36 0.08 -0.08", "O 117 (Ga3) 3.50 -0.17 -0.17", "Ga 50 (5 O) 3.55 0.30 0.24", "O 156 (Ga3) 3.55 0.85 -0.02", "Ga 18 (4 O) 3.61 0.37 -0.07", "Ga 54 (5 O) 3.67 -0.17 -0.02", "Ga 21 (5 O, was 4 O) 3.67 -0.07 -0.08", "Ga 71 (4 O) 3.76 0.41 0.02", "Ga 36 (5 O) 3.86 0.55 0.34", "Ga 51 (5 O, was 4 O) 3.90 0.20 -0.09", "Ga 40 (4 O, was 5 O) 3.93 0.30 0.14", "O 144 (Ga3) 3.99 -0.21 -0.23"]}, "initial-state_shifts_in_r²SCAN_of_the_cell's_107_O": {"mean_change_from_the_perfect_film_of_the_14_within_4_Å_eV": 0.0, "greatest_eV": {"here": 1.0, "at_the_same_sites_in_the_perfect_film": 0.9}, "number_over_+0.8_eV": {"here": 3, "at_the_same_sites_in_the_perfect_film": 3}}, "mean_seconds_for_one_hole_on_16_vCPUs,_with_the_last_two_starting_from_r²SCAN's_orbitals": {"the start in PBEsol": 210, "r²SCAN": 258, "LAK": 249, "HSE06": 2340}, "run_times": ["r²SCAN ground state, with core levels and field gradients, in VASP, 2 runs (179 to 180 atoms): 549 to 556 s each on 16 vCPUs (AMD EPYC).", "single points with a core hole in r²SCAN, then LAK, then HSE06, in VASP, 3 runs (179 atoms): 2,180 to 3,687 s each on 16 vCPUs (AMD EPYC, Intel Xeon).", "LAK ground state, with core levels and field gradients, in VASP (179 atoms): 799 s on 16 vCPUs (Intel Xeon).", "HSE06 ground state, with core levels and field gradients, in VASP (179 atoms): 4,112 s on 16 vCPUs (AMD EPYC)."]}